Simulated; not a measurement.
{"formula": "Rb2MnU3O11", "space_group": "R-3c", "property": "electric field gradients and quadrupole couplings", "method": {"name": "r²SCAN+U (U = 1.7 eV on Mn and 1 eV on uranium)", "program": "dft", "known_error": "In our tests on 74 crystals, none a known magnet or with a U, 83 quadrupole couplings lay typically 10% from the measured ones, but small ones can be far off, and in four salts with nearly degenerate d orbitals Fe's Mössbauer splittings were mostly 1.6 to 3 times too large."}, "notes": ["The gradients are for atoms at rest. Vzz is the tensor's principal value of largest size. A coupling is the size of eQVzz/h, for the isotope's tabulated quadrupole moment Q (Stone, IAEA, INDC(NDS)-0833, 2021). A site's number counts its element's sites in the structure's order.", "Spin–orbit coupling is left out, which can move the gradients at and beside U. In our tests it moved some heavy elements' by next to nothing, and Bi's in Bi₂Se₃ by over half.", "The gradients are those of the magnetic state, whose order, uneven filling of the orbitals or slight distortion can give a site a gradient or an asymmetry that the structure's symmetry forbids. Where it makes a site's atoms differ, the largest is given. An NQR line leaves out the hyperfine field of that order, which would split it.", "The remaining notes are on the crystal's structure and ground state.", "In our tests on oxides of divalent Mn or Ni, the gap in r²SCAN with a U was mostly too narrow, by up to 1.8 eV.", "With spin–orbit coupling a gap in r²SCAN+U is usually too narrow, so it needn't be nearer the real one than the gap without.", "r²SCAN+U can choose the wrong magnetic order, or give one to a crystal that really has none."], "caution": "The crystal's structure or ground state is in some doubt; see the notes after the results.", "structure": {"cell": {"a": 6.861, "c": 37.662}, "sites": [["Rb", "12c", 0, 0, 0.1729], ["Mn", "6b", 0, 0, 0], ["U", "18e", 0.3672, 0, 0.25], ["O", "12c", 0, 0, 0.0953], ["O", "18e", 0.7486, 0, 0.25], ["O", "36f", 0.0225, 0.2734, 0.5336]], "relaxed_in": "r²SCAN+U (U = 1.7 eV on Mn and 1 eV on uranium)", "starting_structure": "a measured one from the Crystallography Open Database"}, "values": {"sites": {"Rb": {"Vzz_1e21_V_per_m2": 0.194, "asymmetry": 0.0, "isotope": "87Rb", "quadrupole_coupling_size_MHz": 0.626, "highest_NQR_line_MHz": 0.313}, "Mn": {"Vzz_1e21_V_per_m2": -0.29, "asymmetry": 0.0, "Vzz_axis": "along c", "isotope": "55Mn", "quadrupole_coupling_size_MHz": 2.34, "highest_NQR_line_MHz": 0.702}, "U": {"Vzz_1e21_V_per_m2": null}, "O1": {"Vzz_1e21_V_per_m2": -2.51, "asymmetry": 0.0, "isotope": "17O", "quadrupole_coupling_size_MHz": 1.56, "highest_NQR_line_MHz": 0.467}, "O2": {"Vzz_1e21_V_per_m2": -2.75, "asymmetry": 0.01, "isotope": "17O", "quadrupole_coupling_size_MHz": 1.7, "highest_NQR_line_MHz": 0.511}, "O3": {"Vzz_1e21_V_per_m2": 3.53, "asymmetry": 0.39, "isotope": "17O", "quadrupole_coupling_size_MHz": 2.19, "highest_NQR_line_MHz": 0.638}}}, "ground_state": {"method": "r²SCAN+U", "program": "dft", "energy_above_hull_meV_per_atom": 0, "magnetic_order": "ferromagnetic"}, "notes_on_the_results": {"notes": ["In 10²¹ V/m², Vzz comes out as −55.8 (asymmetry 0.48) at U. That isn't given as a value, since the f shell may be partly filled, and this calculation can't be relied on for which of its orbitals are filled.", "By Löwdin's projections, Mn's d orbitals hold 5.17 electrons, and dxy + dx²−y² − (dxz + dyz)/2 − dz² is 0.00, with z along the axis of Vzz. These counts move charge from anions to cations, so they compare only between sites with like neighbours, and to about 0.03 electron. A positive imbalance makes Vzz more positive, but uneven p orbitals, which aren't counted, often outweigh it.", "The remaining notes are on the crystal's structure and ground state.", "The ground state's band edges weren't searched for again with spin–orbit coupling, so its gap with that may be too wide."]}, "run_times": {"this_property": ["r²SCAN+U single point with electric field gradients (34 atoms, 128 k-points, spin-polarised): 66 s on 16 vCPUs (AMD EPYC).", "r²SCAN+U single point (34 atoms, 128 k-points, spin-polarised): 70 s on 16 vCPUs (AMD EPYC).", "Together these used 36 vCPU-minutes."]}}